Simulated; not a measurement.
{"material": "amorphous SiO₂/largely crystalline HfO₂ with an oxide layer of 75% Tc and 25% B", "family": "dipole layers between amorphous silica and largely crystalline hafnia", "design": {"dopant": "B", "codopant": "Tc", "share": 75}, "added_cations_1e14_per_cm2": {"B": 1.81, "Tc": 5.44}, "method": "Learned potentials made this structure. NEP89 quenched the two films, and PET-MAD relaxed them, and then, with every mass set to 25 u, melted the middle of the stack at 5000 K, held it at 3200 K for 4.5 ps, cooled it to 1400 K in 9 ps and then to 100 K, and relaxed it. r²SCAN at 500 eV (PAW, Γ point, dipole correction) then relaxed it for up to 12 steps, towards 0.12 eV/Å. Atoms tagged 0 stayed where the potentials put them, and those tagged 2 moved as one body. The undoped stacks' and crystalline oxides' values were calculated beforehand in the DFT code, with the same PAW files. A threshold shift is the vacuum step of a blank, which is the same stack with a layer of HfO₂, less this stack's. In trials with Tc alone, no chain of bonds joined the silica to the hafnia in 8 of 11 cells. The shift of such a cell is that of two separate faces with the oxide between them, and not of a bonded gate stack.", "check_against_measurements": "This method missed its check: for six elements, differences between mean shifts were 0.32 V off, where 0.25 was allowed and predicting no change gives 0.44. That supports a large change's direction, and not its size. The other quantities are unchecked. No measured shift was compared for B. No measured shift was compared for Tc.", "limits": "There is no silicon channel, gate metal or fixed charge, and the layer was put at the interface by hand. The potentials have no explicit long-range electrostatics. PET-MAD's energies favour large dipoles more than r²SCAN's do, so it probably exaggerates differences between layers. The slab's free faces can set its gap. The melt's height is fixed by an assumed volume for each oxide, which the added thickness mostly repeats.", "note": "This is one small glass. Its step scatters from glass to glass by 0.6 to 1.2 V, depending on the layer, so only the mean of many is a prediction. A state's shares are as the DFT code divides it among the atoms, and another division would give other shares.", "zero_of_the_shifts": "The blank only adds HfO₂ to HfO₂, which should shift nothing, yet its vacuum step lies 0.26 ± 0.05 V from that of the stack with no layer, for an unknown cause. So the zero of these shifts is unsure by about that much, and those from the blank were mostly more negative than the measured ones.", "r2SCAN": {"vacuum_step_hafnia_less_silica_eV": -2.714, "slab_gap_eV": 0.523, "highest_filled_state_shares": {"O": 0.94, "Si": 0.01, "Hf": 0.04, "B": 0.01, "Tc": 0.0}, "lowest_empty_state_shares": {"O": 0.49, "Si": 0.0, "Hf": 0.02, "B": 0.0, "Tc": 0.49}, "threshold_shift_V": 1.194, "largest_force_left_eV_per_angstrom": 0.095, "dopants": {"B": {"effective_coordination_number": 2.49, "oxygen_bond_angstrom": 1.318, "share_of_its_oxygens_on_Si": 0.2, "share_of_its_oxygens_on_Hf": 0.8}, "Tc": {"effective_coordination_number": 3.98, "oxygen_bond_angstrom": 1.735, "share_of_its_oxygens_on_Si": 0.08, "share_of_its_oxygens_on_Hf": 0.54}}, "Si_O_Si_bridges": 46, "oxygens_on_one_Si": 4, "O_O_bonds": 0}, "structure_from_the_learned_potentials": {"cell_angstrom": [10.5, 10.5, 32.0], "elements": "O Si O Si O O O Si O O Si Si O O Si Si O Si O Si O O O O O O Si O O Si Si O Si O O O O O O O O O Si O Si Si Si Si O O O O O O O O Si Si O O O O Si Si O O Si O O O O Si O O Hf O Hf O O O O O O O Hf Hf O Hf O O O O O O O O O O O Hf O Hf O O O Hf Hf O Hf O Hf O O O O Hf O O O O O Hf Hf Hf O Hf O Hf O O O O O Hf Hf O Hf Hf Hf O Hf O Hf O O O O O O O O O B Tc O O O O O O Tc O O O Tc O O O O O Tc Tc O Tc O B", "tags": "10011010111001110001011000111001110010000001100101111000100010110011111012112111111111122212211122222221211122212221212122211111222121122221112211111111111111111111111111111111", "positions_angstrom": [[5.831, 1.867, 12.595], [8.084, 5.656, 6.795], [2.458, 1.23, 7.991], [2.406, 1.504, 11.125], [4.334, 6.166, 10.065], [4.621, 7.228, 5.7], [2.578, 2.766, 10.064], [8.967, 0.831, 7.379], [3.2, 8.594, 12.379], [5.222, 8.615, 10.68], [4.828, 5.661, 11.509], [7.81, 8.662, 6.996], [7.625, 8.585, 8.629], [8.199, 6.849, 10.601], [2.432, 7.16, 12.384], [6.474, 9.131, 9.726], [8.011, 5.58, 8.423], [2.859, 3.557, 5.962], [8.404, 7.239, 6.468], [7.728, 6.71, 12.153], [5.014, 1.647, 7.438], [1.614, 8.223, 16.265], [1.369, 7.064, 13.579], [6.356, 9.006, 6.364], [0.539, 3.223, 8.159], [4.599, 8.04, 8.163], [6.23, 2.843, 11.381], [9.494, 4.562, 10.464], [6.13, 6.438, 12.097], [5.016, 5.669, 6.114], [3.93, 6.607, 8.59], [7.386, 9.905, 10.782], [1.23, 7.376, 9.442], [3.544, 5.949, 12.459], [9.648, 1.973, 6.43], [4.716, 5.544, 7.692], [1.115, 0.77, 10.535], [10.43, 6.488, 9.147], [6.643, 5.344, 6.03], [5.637, 10.237, 8.953], [2.336, 6.854, 8.347], [2.965, 3.714, 7.573], [6.07, 1.26, 8.585], [7.771, 3.189, 11.692], [4.356, 9.527, 11.753], [10.417, 3.417, 6.641], [4.815, 8.59, 6.634], [8.388, 9.602, 12.002], [9.85, 0.458, 8.674], [9.815, 9.671, 11.225], [7.962, 0.244, 13.078], [3.636, 0.41, 11.19], [1.675, 7.053, 10.951], [3.967, 4.629, 5.367], [7.546, 1.38, 7.937], [0.984, 8.976, 9.239], [6.383, 0.588, 13.403], [3.644, 0.997, 6.849], [3.87, 9.921, 6.419], [9.304, 4.615, 6.41], [5.226, 4.104, 11.46], [1.226, 3.705, 5.658], [9.039, 5.864, 9.636], [9.064, 4.117, 11.965], [8.76, 9.914, 6.591], [3.258, 1.998, 5.602], [0.127, 10.2, 9.895], [5.41, 9.868, 12.925], [6.038, 2.195, 9.904], [8.563, 5.462, 12.775], [8.123, 8.168, 12.744], [2.073, 2.758, 8.526], [0.431, 4.515, 19.4], [3.166, 9.163, 24.811], [10.371, 6.631, 22.385], [8.349, 0.069, 22.299], [1.414, 8.049, 25.097], [1.353, 2.654, 22.98], [6.621, 7.219, 20.807], [7.102, 5.014, 22.279], [10.107, 2.33, 20.941], [8.276, 7.414, 22.867], [1.746, 5.524, 22.117], [0.805, 1.927, 14.995], [3.06, 1.199, 22.48], [9.407, 6.111, 18.949], [3.09, 0.454, 20.267], [10.164, 0.136, 26.2], [8.413, 4.233, 26.626], [4.912, 4.233, 26.633], [4.624, 5.492, 21.98], [8.416, 1.428, 26.575], [1.416, 9.487, 26.623], [1.42, 7.834, 23.007], [4.666, 9.688, 16.03], [6.986, 9.208, 15.849], [10.163, 9.163, 24.81], [8.413, 9.485, 26.625], [4.913, 6.676, 26.576], [3.165, 5.383, 26.202], [10.161, 1.386, 24.615], [3.166, 0.132, 26.202], [1.411, 6.677, 26.568], [8.38, 2.528, 23.029], [1.41, 1.429, 26.572], [3.193, 6.842, 22.535], [1.232, 3.798, 21.224], [4.936, 2.642, 22.988], [6.664, 0.134, 26.202], [3.166, 3.913, 24.811], [8.412, 2.798, 25.1], [9.214, 7.096, 15.348], [6.66, 3.914, 24.812], [3.166, 1.386, 24.62], [4.914, 9.484, 26.629], [3.914, 8.008, 16.682], [6.658, 6.637, 24.62], [8.164, 4.748, 19.682], [6.661, 9.165, 24.81], [5.452, 4.279, 19.292], [10.164, 6.636, 24.615], [8.412, 8.049, 25.099], [6.662, 5.382, 26.204], [0.51, 6.577, 15.305], [3.343, 8.956, 18.476], [6.623, 1.083, 22.535], [0.419, 5.895, 17.429], [7.472, 7.388, 16.392], [1.417, 4.235, 26.625], [3.165, 6.636, 24.618], [4.917, 1.427, 26.578], [9.886, 10.052, 16.309], [8.415, 6.674, 26.569], [4.897, 3.7, 21.201], [8.463, 3.541, 21.205], [10.165, 3.911, 24.81], [4.914, 8.046, 25.101], [1.416, 2.798, 25.098], [10.165, 5.383, 26.199], [2.769, 4.834, 19.79], [10.099, 1.047, 22.54], [1.787, 0.482, 17.216], [4.913, 2.796, 25.102], [6.662, 1.388, 24.618], [2.252, 3.584, 17.36], [0.488, 4.625, 14.777], [8.461, 7.541, 18.077], [0.366, 9.204, 18.725], [3.104, 2.792, 21.132], [3.979, 6.826, 14.961], [5.608, 9.763, 19.755], [10.284, 3.374, 12.688], [5.94, 10.044, 15.663], [6.643, 6.693, 22.386], [2.799, 3.645, 14.455], [3.497, 8.184, 21.039], [5.202, 3.99, 16.573], [7.105, 2.563, 17.82], [6.426, 6.266, 14.787], [1.372, 0.15, 22.393], [3.97, 9.519, 19.989], [10.063, 7.074, 20.536], [5.559, 7.26, 17.235], [4.826, 0.143, 22.264], [6.38, 4.07, 17.76], [7.559, 5.226, 17.162], [2.084, 2.156, 12.558], [9.907, 4.712, 22.025], [5.166, 7.705, 22.998], [2.925, 6.229, 17.567], [1.261, 3.165, 13.979], [1.936, 4.96, 18.236], [6.142, 0.74, 14.985], [0.776, 9.643, 17.147], [6.629, 2.479, 21.028], [5.19, 6.46, 14.814]]}, "structure_after_r2SCAN": {"cell_angstrom": [10.5, 10.5, 32.0], "elements": "O Si O Si O O O Si O O Si Si O O Si Si O Si O Si O O O O O O Si O O Si Si O Si O O O O O O O O O Si O Si Si Si Si O O O O O O O O Si Si O O O O Si Si O O Si O O O O Si O O Hf O Hf O O O O O O O Hf Hf O Hf O O O O O O O O O O O Hf O Hf O O O Hf Hf O Hf O Hf O O O O Hf O O O O O Hf Hf Hf O Hf O Hf O O O O O Hf Hf O Hf Hf Hf O Hf O Hf O O O O O O O O O B Tc O O O O O O Tc O O O Tc O O O O O Tc Tc O Tc O B", "tags": "10011010111001110001011000111001110010000001100101111000100010110011111012112111111111122212211122222221211122212221212122211111222121122221112211111111111111111111111111111111", "positions_angstrom": [[5.873, 1.883, 12.631], [8.084, 5.656, 6.795], [2.458, 1.23, 7.991], [2.432, 1.486, 11.106], [4.392, 6.189, 10.069], [4.621, 7.228, 5.7], [2.585, 2.762, 10.067], [8.967, 0.831, 7.379], [3.245, 8.586, 12.364], [5.268, 8.604, 10.693], [4.86, 5.663, 11.518], [7.81, 8.662, 6.996], [7.625, 8.585, 8.629], [8.147, 6.8, 10.604], [2.479, 7.158, 12.355], [6.491, 9.141, 9.718], [8.011, 5.58, 8.423], [2.859, 3.557, 5.962], [8.404, 7.239, 6.468], [7.749, 6.696, 12.176], [5.014, 1.647, 7.438], [2.018, 8.095, 16.288], [1.493, 7.053, 13.618], [6.356, 9.006, 6.364], [0.539, 3.223, 8.159], [4.599, 8.04, 8.163], [6.271, 2.834, 11.389], [9.519, 4.56, 10.464], [6.133, 6.421, 12.243], [5.016, 5.669, 6.114], [3.93, 6.607, 8.59], [7.404, 9.918, 10.776], [1.229, 7.38, 9.437], [3.55, 5.925, 12.431], [9.648, 1.973, 6.43], [4.716, 5.544, 7.692], [1.131, 0.759, 10.537], [10.43, 6.488, 9.147], [6.643, 5.344, 6.03], [5.637, 10.237, 8.953], [2.336, 6.854, 8.347], [2.965, 3.714, 7.573], [6.07, 1.26, 8.585], [7.817, 3.169, 11.7], [4.396, 9.529, 11.745], [10.417, 3.417, 6.641], [4.815, 8.59, 6.634], [8.413, 9.6, 11.982], [9.85, 0.458, 8.674], [9.835, 9.657, 11.211], [7.997, 0.236, 13.068], [3.669, 0.405, 11.182], [1.669, 7.062, 10.956], [3.967, 4.629, 5.367], [7.546, 1.38, 7.937], [0.984, 8.976, 9.239], [6.424, 0.583, 13.403], [3.644, 0.997, 6.849], [3.87, 9.921, 6.419], [9.304, 4.615, 6.41], [5.292, 4.117, 11.448], [1.226, 3.705, 5.658], [9.04, 5.856, 9.635], [9.101, 4.111, 11.963], [8.76, 9.914, 6.591], [3.258, 1.998, 5.602], [0.135, 10.204, 9.882], [5.437, 9.878, 12.933], [6.054, 2.172, 9.926], [8.61, 5.455, 12.774], [8.157, 8.164, 12.729], [2.073, 2.758, 8.526], [0.728, 4.594, 19.604], [3.594, 9.189, 25.008], [10.844, 6.613, 22.544], [8.785, 0.122, 22.543], [1.841, 8.074, 25.293], [1.771, 2.682, 23.161], [7.034, 7.159, 21.008], [7.541, 5.076, 22.559], [10.538, 2.339, 21.094], [8.686, 7.495, 23.061], [2.162, 5.535, 22.192], [0.853, 1.892, 14.978], [3.508, 1.162, 22.69], [9.729, 6.229, 19.103], [3.469, 0.208, 20.521], [10.592, 0.161, 26.396], [8.841, 4.259, 26.822], [5.34, 4.258, 26.83], [5.006, 5.42, 22.184], [8.843, 1.453, 26.771], [1.844, 9.513, 26.82], [1.881, 7.819, 23.199], [4.923, 9.518, 16.032], [7.289, 9.348, 16.102], [10.591, 9.189, 25.007], [8.84, 9.511, 26.822], [5.341, 6.702, 26.773], [3.593, 5.409, 26.398], [10.589, 1.412, 24.812], [3.594, 0.158, 26.399], [1.839, 6.703, 26.765], [8.812, 2.596, 23.216], [1.838, 1.454, 26.769], [3.619, 6.79, 22.702], [1.658, 3.767, 21.337], [5.365, 2.68, 23.189], [7.092, 0.159, 26.398], [3.594, 3.939, 25.007], [8.84, 2.823, 25.296], [9.551, 7.226, 15.55], [7.088, 3.94, 25.009], [3.593, 1.412, 24.816], [5.342, 9.51, 26.826], [4.277, 7.796, 16.638], [7.086, 6.663, 24.816], [8.49, 4.9, 19.984], [7.089, 9.19, 25.006], [5.903, 4.365, 19.502], [10.591, 6.661, 24.812], [8.84, 8.074, 25.296], [7.09, 5.408, 26.4], [0.752, 6.504, 15.35], [3.722, 8.866, 18.456], [7.056, 1.134, 22.743], [0.725, 5.92, 17.578], [7.851, 7.548, 16.614], [1.844, 4.261, 26.822], [3.593, 6.662, 24.815], [5.345, 1.453, 26.775], [10.298, 9.959, 16.402], [8.843, 6.7, 26.766], [5.288, 3.667, 21.359], [8.91, 3.559, 21.368], [10.593, 3.937, 25.007], [5.342, 8.072, 25.297], [1.843, 2.823, 25.295], [10.593, 5.409, 26.395], [3.092, 4.555, 19.813], [10.542, 1.092, 22.739], [2.254, 0.381, 17.144], [5.341, 2.822, 25.299], [7.09, 1.414, 24.815], [2.247, 3.527, 17.38], [0.55, 4.591, 14.848], [8.811, 7.73, 18.325], [0.911, 9.118, 18.767], [3.529, 2.686, 21.302], [4.523, 6.696, 14.905], [5.94, 9.616, 19.913], [10.322, 3.384, 12.714], [6.17, 10.024, 15.737], [7.108, 6.743, 22.615], [2.838, 3.632, 14.442], [3.902, 7.953, 21.044], [5.984, 3.926, 16.83], [7.844, 2.701, 18.337], [7.014, 6.385, 14.905], [1.788, 0.156, 22.638], [4.303, 9.317, 20.006], [10.412, 7.118, 20.758], [5.929, 7.18, 17.342], [5.291, 0.173, 22.572], [7.032, 4.152, 18.109], [8.182, 5.36, 17.495], [2.108, 2.107, 12.563], [10.335, 4.706, 22.228], [5.581, 7.7, 23.17], [3.291, 6.05, 17.623], [1.309, 3.128, 13.963], [2.179, 4.897, 18.315], [6.26, 0.691, 15.003], [1.23, 9.548, 17.162], [7.057, 2.528, 21.23], [5.771, 6.469, 14.772]]}, "run_times": ["melt and quench of 2 cells with the learned potential PET-MAD, 64 runs (176 atoms): 3,810 to 7,221 s each on 4 vCPUs (AMD EPYC).", "r²SCAN relaxation, 127 runs (176 atoms): 197 to 989 s each on 16 vCPUs (AMD EPYC, Intel Xeon).", "HSE06 single point, 3 runs (176 atoms): 1,290 to 1,454 s each on 16 vCPUs (AMD EPYC, Intel Xeon)."]}